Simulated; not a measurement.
{"formula": "SbS24I3", "space_group": "R3m", "property": "band gap under pressure", "method": {"name": "r²SCAN+rVV10, from cells of slightly less and more volume with the shape and atoms relaxed, at 0 K", "program": "dft", "known_error": "In our tests of r²SCAN on nine mostly stiff crystals without moments, the gap's dE/d ln V was on average 1.0 eV from the measured one and its dE/dP 7 meV per GPa, though a soft crystal's error per GPa can be many times that."}, "notes": ["Its molecules, chains or layers are only weakly bound to one another, so the modulus, and any slope per GPa, is rough.", "The slopes leave out spin–orbit coupling, which can change them.", "The remaining notes are on the crystal's structure and ground state.", "In a crystal of molecules, the gap in r²SCAN+rVV10 was typically 35 to 45% narrower than by G₀W₀ in our tests."], "structure": {"cell": {"a": 24.837, "c": 4.33}, "sites": [["Sb", "3a", 0, 0, 0.0201], ["S", "9b", 0.0914, 0.9086, 0.0435], ["S", "9b", 0.2005, 0.7995, 0.0712], ["S", "18c", 0.039, 0.2131, 0.2747], ["S", "18c", 0.0407, 0.4247, 0.7301], ["S", "18c", 0.1175, 0.3681, 0.3007], ["I", "9b", 0.2777, 0.7223, 0.3591]], "relaxed_in": "r²SCAN+rVV10", "starting_structure": "a measured one from the Crystallography Open Database"}, "values": {"gap_slope_with_pressure_meV_per_GPa": -148, "gap_slope_with_log_volume_eV": 1.61, "least_direct_gap_slope_with_log_volume_eV": 1.74, "hydrostatic_bulk_modulus_GPa": 10.9}, "ground_state": {"method": "r²SCAN+rVV10", "program": "dft", "energy_above_hull_meV_per_atom": 3, "band_gap_eV": 2.47, "band_gap_with_spin_orbit_eV": 2.43, "magnetic_order": "none"}, "notes_on_the_results": {"notes": ["With 2% less and more volume (steps of 0.02 in ln V), and the shape and atoms relaxed, the pressure changes by +0.23 and −0.20 GPa, which is a bulk modulus of 10.9 GPa. Each 1% of volume changes a by 0.23% and c by 0.55%.", "The r²SCAN+rVV10 gap changes by −33 meV when squeezed and by +32 meV when stretched, so dE/d ln V is 1.61 eV and dE/dP is −148.4 meV per GPa.", "The least direct gap changes by −36 meV when squeezed and by +34 meV when stretched, so its dE/d ln V is 1.74 eV and its dE/dP is −159.8 meV per GPa."]}, "run_times": {"this_property": ["r²SCAN+rVV10 relaxation in a fixed cell, 7 runs (28 atoms, 64 k-points): from 12 s (1 step) to 2.1 min (5 steps) on 16 vCPUs, summing to 6.7 min.", "r²SCAN+rVV10 single point with band energies, 3 runs (28 atoms, 28 k-points, bands at 15 k-points): 8 to 10 s each on 16 vCPUs (AMD EPYC), summing to 27 s.", "Together these used 1.9 vCPU-hours."]}}